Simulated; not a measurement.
{"formula": "BaPdZrTe3", "space_group": "P2_1/m", "property": "orbital make-up of the electronic states", "method": {"name": "r²SCAN+rVV10, with Löwdin's projections of the states", "program": "our DFT code", "known_error": "In our tests on 61 crystals, our DFT code and VASP agreed within 0.05 eV on a centre and 1 point on a share nine times in ten, but another choice of orbitals often changes a share by 10 to 60% of itself, and typically moves a centre by 0.1 eV, or by 0.3 for an early metal's d and 0.7 for a metal's p."}, "notes": ["Our DFT code projects the states on free atoms' orbitals, made orthogonal by Löwdin's method, and our own script averages over energy, so counts and shares are approximate.", "A shell's centre is the mean energy of the middle 80% of its filled states, over all its element's atoms, and its marks are the means around their 10% and 90% points. Its count includes its share of the bonds, so a formally empty shell has one too.", "Energies are from the Fermi level, and states are counted down to −12 eV, or −17 for Ba 5p, Zr 4d, Te 5s and Te 5p. A shell may have gaps between its marks, so its centre is a mean and needn't be a level. Weight in a distant band can pull a mark far out, and the centre too.", "Densities of states are of both spins, and are converged to about 5%, except beside narrow peaks and in dips. Those at the Fermi level are averaged over about 0.1 eV, so beside a steep edge they take in its tail.", "The rest of the states lies in shells that aren't named, such as most elements' outer s, or in no orbital, as between the atoms. Most metals' empty p shells aren't projected on, so their neighbours' counts and shares take in part of that weight.", "The empty d shell of Ba is projected on for the shares, and not for the counts.", "The d shell of Ba is wide enough to take in part of the neighbours' states, so its weight at the Fermi level can be too high.", "These states are calculated without spin–orbit coupling, which would split Ba 5p and Te 5p."], "caution": "The crystal's structure or ground state is in some doubt; see the notes after the results.", "values": {"filled_shells": {"Ba 5p": {"electrons_per_atom": 6.0, "centre_eV": -14.08, "lower_mark_eV": -14.3, "upper_mark_eV": -13.2}, "Pd 4d": {"electrons_per_atom": 9.4, "centre_eV": -2.78, "lower_mark_eV": -4.4, "upper_mark_eV": -1.2}, "Zr 4d": {"electrons_per_atom": 2.9, "centre_eV": -3.01, "lower_mark_eV": null, "upper_mark_eV": -1.1}, "Te 5s": {"electrons_per_atom": 1.8, "centre_eV": -11.59, "lower_mark_eV": -12.4, "upper_mark_eV": -9.5}, "Te 5p": {"electrons_per_atom": 4.7, "centre_eV": -3.26, "lower_mark_eV": -4.9, "upper_mark_eV": -1.3}}, "states_at_the_fermi_level_per_eV_per_atom": 0.12, "mean_states_per_eV_per_atom_in_ranges_from_the_fermi_level": {"−1.5 to 0 eV": 0.46, "−0.3 to 0 eV": 0.12, "0 to 0.3 eV": 0.099, "0 to 1.5 eV": 0.52}, "shares_at_the_fermi_level_percent": {"Te 5p": 36, "Zr 4d": 28, "Pd 4d": 25, "Ba 5d": 8, "the rest": 3}, "states_at_the_fermi_level_per_eV_per_atom_of_its_element": {"Ba 5d": 0.059, "Pd 4d": 0.17, "Zr 4d": 0.19, "Te 5s": 0.001, "Te 5p": 0.082}}, "structure": {"cell": {"a": 8.319, "b": 4.221, "c": 10.61, "beta": 109.51}, "sites": [["Ba", "2e", 0.2398, 0.25, 0.2029], ["Pd", "2e", 0.415, 0.25, 0.886], ["Zr", "2e", 0.7886, 0.25, 0.3207], ["Te", "2e", 0.4288, 0.25, 0.6381], ["Te", "2e", 0.7629, 0.25, 0.0523], ["Te", "2e", 0.9413, 0.25, 0.6242]], "relaxed_in": "r²SCAN+rVV10", "starting_structure": "a calculated one from the Alexandria database"}, "ground_state": {"method": "r²SCAN+rVV10", "program": "our DFT code", "energy_above_hull_meV_per_atom": 9, "magnetic_order": "none"}, "notes_on_the_results": {"notes": ["Part of Zr 4d lies far down, among the s bands, which pull its lower mark down to −7.5 eV, so that isn't given as a value.", "Within 1.5 eV of the Fermi level the density of states, per eV and atom and averaged over about 0.1 eV, is highest (1.11) at +1.20 eV. Within 1.5 eV of the Fermi level it is lowest (0.092) at +0.10 eV.", "The remaining notes are on the crystal's structure and ground state.", "The ground state's bands, in r²SCAN+rVV10, touch or overlap only slightly, and that functional can close a real gap."]}, "run_times": {"this_property": ["Our DFT code, r²SCAN+rVV10 single point with density of states, 2 runs (12 atoms, 180 k-points, 1,008-point k-mesh for the density of states): 69 to 83 s each on 16 vCPUs (AMD EPYC).", "Of these, the runs added for the analysis of the shells (methods run: r²SCAN+rVV10) used 18 vCPU-minutes.", "Of these, the runs added for the analysis of the Fermi level (methods run: r²SCAN+rVV10) used 22 vCPU-minutes.", "A calculation may also rest on runs that weren't added for it."]}}